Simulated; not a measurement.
{"formula": "AgC3N2H6S", "space_group": "P-1", "property": "infrared spectrum", "method": {"name": "r²SCAN+rVV10, from the harmonic vibrations at Γ and the Born charges, with the response to a field in r²SCAN", "program": "dft", "known_error": "In our tests of r²SCAN on 200 measured infrared and Raman lines of 41 crystals, half of the frequencies were within 1.6% and nine in ten within 7%, soft ones worst, but no intensity was compared with a measurement."}, "notes": ["By symmetry, the optical modes are 39Ag, seen in Raman spectra alone; and 36Au, seen in infrared spectra alone.", "Only a few kinds of bond are examined in naming a mode's motion, so it may also stretch others.", "The lines are at their harmonic, transverse frequencies. Stability away from Γ wasn't calculated. Intensities are areas, averaged over directions and for a mole of the formula as it's written. A relative one has the largest as 100, and is null where symmetry forbids the line. Only the main shares of the kinetic energy are given.", "Harmonic stretches of bonds to H lie several per cent above the real ones.", "The remaining notes are on the crystal's structure and ground state.", "r²SCAN+rVV10 puts Cu's and Ag's filled d levels too high, so such a compound's gap is typically 0.6 to 1.1 eV too narrow, and can close."], "structure": {"cell": {"a": 5.909, "b": 6.994, "c": 7.371, "alpha": 73.72, "beta": 70.31, "gamma": 81.85}, "sites": [["Ag", "2i", 0.0287, 0.1491, 0.1051], ["C", "2i", 0.3915, 0.7541, 0.1337], ["C", "2i", 0.4621, 0.0629, 0.4116], ["C", "2i", 0.4997, 0.7169, 0.6337], ["N", "2i", 0.2424, 0.6766, 0.6912], ["N", "2i", 0.3988, 0.2592, 0.9345], ["H", "2i", 0.1904, 0.7002, 0.5679], ["H", "2i", 0.2215, 0.5295, 0.7613], ["H", "2i", 0.2708, 0.0466, 0.4383], ["H", "2i", 0.3956, 0.3421, 0.4953], ["H", "2i", 0.4381, 0.9907, 0.7216], ["H", "2i", 0.4358, 0.3632, 0.242], ["S", "2i", 0.0977, 0.7668, 0.2354]], "relaxed_in": "r²SCAN+rVV10", "starting_structure": "a measured one from the Crystallography Open Database"}, "values": {"infrared_active_lines": 36, "strongest_line_cm-1": 2131, "its_intensity_km_per_mol": 904, "total_intensity_km_per_mol": 2289, "highest_polar_longitudinal_frequency_cm-1": 3497, "lines": [{"frequency_cm-1": 26, "symmetry": "Ag", "relative_intensity": null, "raman_active": true, "kinetic_energy": "Ag 86%"}, {"frequency_cm-1": 43, "symmetry": "Ag", "relative_intensity": null, "raman_active": true, "kinetic_energy": "Ag 90%"}, {"frequency_cm-1": 50, "symmetry": "Au", "relative_intensity": 1, "raman_active": false, "kinetic_energy": "Ag 43%, C 26%, N 21%"}, {"frequency_cm-1": 58, "symmetry": "Ag", "relative_intensity": null, "raman_active": true, "kinetic_energy": "Ag 71%"}, {"frequency_cm-1": 69, "symmetry": "Au", "relative_intensity": 0, "raman_active": false, "kinetic_energy": "Ag 35%, C 34%, N 21%"}, {"frequency_cm-1": 90, "symmetry": "Ag", "relative_intensity": null, "raman_active": true, "kinetic_energy": "N 44%, C 30%", "motion": "shifts SCN groups"}, {"frequency_cm-1": 103, "symmetry": "Ag", "relative_intensity": null, "raman_active": true, "kinetic_energy": "N 59%"}, {"frequency_cm-1": 112, "symmetry": "Au", "relative_intensity": 0, "raman_active": false, "kinetic_energy": "N 44%, S 25%, C 15%", "motion": "turns SCN groups"}, {"frequency_cm-1": 126, "symmetry": "Ag", "relative_intensity": null, "raman_active": true, "kinetic_energy": "S 51%, N 36%", "motion": "turns SCN groups"}, {"frequency_cm-1": 128, "symmetry": "Au", "relative_intensity": 1, "raman_active": false, "kinetic_energy": "S 39%, C 33%"}, {"frequency_cm-1": 132, "symmetry": "Ag", "relative_intensity": null, "raman_active": true, "kinetic_energy": "C 36%, S 26%, N 20%"}, {"frequency_cm-1": 134, "symmetry": "Au", "relative_intensity": 3, "raman_active": false, "kinetic_energy": "C 29%, N 29%, S 24%"}, {"frequency_cm-1": 148, "symmetry": "Au", "relative_intensity": 1, "raman_active": false, "kinetic_energy": "S 51%, C 25%"}, {"frequency_cm-1": 154, "symmetry": "Au", "relative_intensity": 1, "raman_active": false, "kinetic_energy": "C 54%, N 16%"}, {"frequency_cm-1": 161, "symmetry": "Ag", "relative_intensity": null, "raman_active": true, "kinetic_energy": "C 38%, H 25%, N 17%", "motion": "turns C₄H₈ groups"}, {"frequency_cm-1": 180, "symmetry": "Au", "relative_intensity": 3, "raman_active": false, "kinetic_energy": "N 52%, H 23%"}, {"frequency_cm-1": 180, "symmetry": "Ag", "relative_intensity": null, "raman_active": true, "kinetic_energy": "S 71%"}, {"frequency_cm-1": 190, "symmetry": "Ag", "relative_intensity": null, "raman_active": true, "kinetic_energy": "N 36%, S 30%, C 22%", "motion": "shifts SCN groups"}, {"frequency_cm-1": 195, "symmetry": "Au", "relative_intensity": 2, "raman_active": false, "kinetic_energy": "N 42%, S 36%", "motion": "turns SCN groups"}, {"frequency_cm-1": 208, "symmetry": "Ag", "relative_intensity": null, "raman_active": true, "kinetic_energy": "N 43%, H 33%, C 20%"}, {"frequency_cm-1": 269, "symmetry": "Au", "relative_intensity": 0, "raman_active": false, "kinetic_energy": "C 48%, H 38%", "motion": "bends C₄H₈ groups"}, {"frequency_cm-1": 279, "symmetry": "Ag", "relative_intensity": null, "raman_active": true, "kinetic_energy": "H 34%, N 34%, C 25%"}, {"frequency_cm-1": 316, "symmetry": "Au", "relative_intensity": 1, "raman_active": false, "kinetic_energy": "N 46%, H 28%, C 19%", "motion": "stretches Ag–N"}, {"frequency_cm-1": 361, "symmetry": "Ag", "relative_intensity": null, "raman_active": true, "kinetic_energy": "N 45%, H 32%, C 20%"}, {"frequency_cm-1": 451, "symmetry": "Au", "relative_intensity": 0, "raman_active": false, "kinetic_energy": "C 66%, N 22%", "motion": "bends SCN groups"}, {"frequency_cm-1": 456, "symmetry": "Ag", "relative_intensity": null, "raman_active": true, "kinetic_energy": "C 74%, N 20%", "motion": "bends SCN groups"}, {"frequency_cm-1": 463, "symmetry": "Au", "relative_intensity": 1, "raman_active": false, "kinetic_energy": "C 69%, N 21%", "motion": "bends SCN groups"}, {"frequency_cm-1": 465, "symmetry": "Au", "relative_intensity": 2, "raman_active": false, "kinetic_energy": "C 43%, H 32%, N 23%"}, {"frequency_cm-1": 466, "symmetry": "Ag", "relative_intensity": null, "raman_active": true, "kinetic_energy": "C 73%, N 21%", "motion": "bends SCN groups"}, {"frequency_cm-1": 513, "symmetry": "Ag", "relative_intensity": null, "raman_active": true, "kinetic_energy": "H 54%, C 35%"}, {"frequency_cm-1": 583, "symmetry": "Au", "relative_intensity": 6, "raman_active": false, "kinetic_energy": "H 73%, N 21%", "motion": "turns NH₂ groups"}, {"frequency_cm-1": 599, "symmetry": "Ag", "relative_intensity": null, "raman_active": true, "kinetic_energy": "H 68%, N 16%, C 16%"}, {"frequency_cm-1": 748, "symmetry": "Au", "relative_intensity": 0, "raman_active": false, "kinetic_energy": "H 77%, C 17%", "motion": "bends C₄H₈ groups"}, {"frequency_cm-1": 783, "symmetry": "Au", "relative_intensity": 3, "raman_active": false, "kinetic_energy": "S 40%, N 38%, C 21%", "motion": "stretches C–S"}, {"frequency_cm-1": 785, "symmetry": "Ag", "relative_intensity": null, "raman_active": true, "kinetic_energy": "S 40%, N 39%, C 21%", "motion": "stretches C–S"}, {"frequency_cm-1": 826, "symmetry": "Ag", "relative_intensity": null, "raman_active": true, "kinetic_energy": "H 48%, C 48%"}, {"frequency_cm-1": 903, "symmetry": "Ag", "relative_intensity": null, "raman_active": true, "kinetic_energy": "H 39%, C 35%, N 26%"}, {"frequency_cm-1": 918, "symmetry": "Au", "relative_intensity": 2, "raman_active": false, "kinetic_energy": "H 59%, C 29%", "motion": "bends C₄H₈ groups"}, {"frequency_cm-1": 948, "symmetry": "Au", "relative_intensity": 0, "raman_active": false, "kinetic_energy": "H 48%, C 40%", "motion": "bends C₄H₈ groups"}, {"frequency_cm-1": 1020, "symmetry": "Ag", "relative_intensity": null, "raman_active": true, "kinetic_energy": "H 65%, C 25%"}, {"frequency_cm-1": 1028, "symmetry": "Au", "relative_intensity": 17, "raman_active": false, "kinetic_energy": "H 53%, C 26%, N 21%"}, {"frequency_cm-1": 1049, "symmetry": "Ag", "relative_intensity": null, "raman_active": true, "kinetic_energy": "H 54%, C 43%"}, {"frequency_cm-1": 1093, "symmetry": "Ag", "relative_intensity": null, "raman_active": true, "kinetic_energy": "C 52%, H 36%"}, {"frequency_cm-1": 1102, "symmetry": "Au", "relative_intensity": 2, "raman_active": false, "kinetic_energy": "H 60%, C 34%"}, {"frequency_cm-1": 1153, "symmetry": "Au", "relative_intensity": 3, "raman_active": false, "kinetic_energy": "H 96%", "motion": "bends C₄H₈ groups"}, {"frequency_cm-1": 1172, "symmetry": "Ag", "relative_intensity": null, "raman_active": true, "kinetic_energy": "H 61%, C 32%"}, {"frequency_cm-1": 1222, "symmetry": "Au", "relative_intensity": 1, "raman_active": false, "kinetic_energy": "H 74%, C 20%", "motion": "bends C₄H₈ groups"}, {"frequency_cm-1": 1233, "symmetry": "Ag", "relative_intensity": null, "raman_active": true, "kinetic_energy": "H 68%, C 30%", "motion": "bends C₄H₈ groups"}, {"frequency_cm-1": 1314, "symmetry": "Ag", "relative_intensity": null, "raman_active": true, "kinetic_energy": "H 85%", "motion": "bends C₄H₈ groups"}, {"frequency_cm-1": 1325, "symmetry": "Au", "relative_intensity": 1, "raman_active": false, "kinetic_energy": "H 70%, C 28%", "motion": "bends C₄H₈ groups"}, {"frequency_cm-1": 1348, "symmetry": "Ag", "relative_intensity": null, "raman_active": true, "kinetic_energy": "H 91%", "motion": "bends C₄H₈ groups"}, {"frequency_cm-1": 1357, "symmetry": "Au", "relative_intensity": 1, "raman_active": false, "kinetic_energy": "H 86%", "motion": "bends C₄H₈ groups"}, {"frequency_cm-1": 1399, "symmetry": "Ag", "relative_intensity": null, "raman_active": true, "kinetic_energy": "H 58%, C 42%", "motion": "bends C₄H₈ groups"}, {"frequency_cm-1": 1407, "symmetry": "Au", "relative_intensity": 0, "raman_active": false, "kinetic_energy": "H 72%, C 25%", "motion": "bends C₄H₈ groups"}, {"frequency_cm-1": 1411, "symmetry": "Ag", "relative_intensity": null, "raman_active": true, "kinetic_energy": "H 76%, C 21%", "motion": "bends C₄H₈ groups"}, {"frequency_cm-1": 1442, "symmetry": "Ag", "relative_intensity": null, "raman_active": true, "kinetic_energy": "H 92%", "motion": "bends C₄H₈ groups"}, {"frequency_cm-1": 1463, "symmetry": "Au", "relative_intensity": 4, "raman_active": false, "kinetic_energy": "H 91%", "motion": "bends C₄H₈ groups"}, {"frequency_cm-1": 1481, "symmetry": "Au", "relative_intensity": 2, "raman_active": false, "kinetic_energy": "H 93%", "motion": "bends C₄H₈ groups"}, {"frequency_cm-1": 1481, "symmetry": "Ag", "relative_intensity": null, "raman_active": true, "kinetic_energy": "H 92%", "motion": "bends C₄H₈ groups"}, {"frequency_cm-1": 1618, "symmetry": "Ag", "relative_intensity": null, "raman_active": true, "kinetic_energy": "H 93%", "motion": "bends NH₂ groups"}, {"frequency_cm-1": 1621, "symmetry": "Au", "relative_intensity": 12, "raman_active": false, "kinetic_energy": "H 93%", "motion": "bends NH₂ groups"}, {"frequency_cm-1": 2131, "symmetry": "Au", "relative_intensity": 100, "raman_active": false, "kinetic_energy": "C 60%, N 40%", "motion": "stretches C–N"}, {"frequency_cm-1": 2138, "symmetry": "Ag", "relative_intensity": null, "raman_active": true, "kinetic_energy": "C 60%, N 40%", "motion": "stretches C–N"}, {"frequency_cm-1": 2977, "symmetry": "Ag", "relative_intensity": null, "raman_active": true, "kinetic_energy": "H 94%", "motion": "stretches C–H"}, {"frequency_cm-1": 2977, "symmetry": "Au", "relative_intensity": 8, "raman_active": false, "kinetic_energy": "H 94%", "motion": "stretches C–H"}, {"frequency_cm-1": 2981, "symmetry": "Ag", "relative_intensity": null, "raman_active": true, "kinetic_energy": "H 94%", "motion": "stretches C–H"}, {"frequency_cm-1": 2991, "symmetry": "Au", "relative_intensity": 6, "raman_active": false, "kinetic_energy": "H 95%", "motion": "stretches C–H symmetrically"}, {"frequency_cm-1": 3017, "symmetry": "Ag", "relative_intensity": null, "raman_active": true, "kinetic_energy": "H 91%", "motion": "stretches C–H antisymmetrically"}, {"frequency_cm-1": 3038, "symmetry": "Au", "relative_intensity": 9, "raman_active": false, "kinetic_energy": "H 91%", "motion": "stretches C–H antisymmetrically"}, {"frequency_cm-1": 3104, "symmetry": "Ag", "relative_intensity": null, "raman_active": true, "kinetic_energy": "H 92%", "motion": "stretches C–H"}, {"frequency_cm-1": 3105, "symmetry": "Au", "relative_intensity": 2, "raman_active": false, "kinetic_energy": "H 92%", "motion": "stretches C–H"}, {"frequency_cm-1": 3417, "symmetry": "Au", "relative_intensity": 19, "raman_active": false, "kinetic_energy": "H 95%", "motion": "stretches N–H symmetrically"}, {"frequency_cm-1": 3418, "symmetry": "Ag", "relative_intensity": null, "raman_active": true, "kinetic_energy": "H 95%", "motion": "stretches N–H symmetrically"}, {"frequency_cm-1": 3490, "symmetry": "Ag", "relative_intensity": null, "raman_active": true, "kinetic_energy": "H 92%", "motion": "stretches N–H antisymmetrically"}, {"frequency_cm-1": 3492, "symmetry": "Au", "relative_intensity": 36, "raman_active": false, "kinetic_energy": "H 92%", "motion": "stretches N–H antisymmetrically"}]}, "ground_state": {"method": "r²SCAN+rVV10", "program": "dft", "energy_above_hull_meV_per_atom": 168, "magnetic_order": "none"}, "notes_on_the_results": {"notes": ["The Born charges, as means over directions and each element's atoms, are 0.99 for Ag, 0.39 for C, −0.96 for N, 0.09 for H and −0.79 for S. A line's dipole needn't follow from the mean Born charges, since their principal values run from 0.74 to 1.31 for Ag, from −0.22 to 2.57 for C, from −2.20 to −0.47 for N, from −0.33 to 0.53 for H and from −1.57 to −0.27 for S.", "The remaining notes are on the crystal's structure and ground state.", "Its volume ends 6% smaller than in the measured structure from which it began. The calculation leaves out thermal and zero-point expansion."]}, "run_times": {"this_property": ["r²SCAN+rVV10 finite-difference Γ-point phonons with their ground state (26 atoms, 36 k-points): 7.4 min on 16 vCPUs (Intel Xeon).", "r²SCAN DFPT permittivity and Born charges with their ground state (26 atoms, 36 k-points, further k-points of its own for the field's response): 9 s on 16 vCPUs (AMD EPYC).", "Together these used 2.0 vCPU-hours."]}}